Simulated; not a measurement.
{"formula": "Sc4GeC2Sb", "space_group": "P-6m2", "property": "relaxed structure and formation energy", "method": {"name": "r²SCAN", "program": "dft", "known_error": "On alloys and other crystals with few anions or none in our tests, it missed measured formation enthalpies by 0.05 eV per atom and volumes by 1.5% on average. Its competing phases and elements may have used any of our builds. Put on one zero, their energies agreed within 0.13 meV per atom in nine of ten, but about one magnetic run in fifty ended in another state."}, "notes": ["A learned potential took the relaxation's first steps, and DFT finished it. No distortion of lower symmetry was looked for, except any that an order of spins or orbitals brings, so the crystal may be unstable against one.", "The values with spin–orbit coupling rest on a further run, with no atom moved. All the others leave it out.", "The hull is built from a list of measured and predicted phases of these elements, in the same method. Most of those were relaxed by a learned potential and then loosely by DFT, which in a few left the potential's cell as it was.", "In our tests the cohesive energies of 22 transition metals missed by 0.4 eV per atom on average, and a compound carries its elements' errors in proportion.", "The states at the Fermi level are averaged over about 0.1 eV.", "A label such as Sc1 counts that element's sites, in the structure's order.", "Our list of phases has no other structure of this formula, so none was compared."], "structure": {"cell": {"a": 3.374, "c": 14.063}, "sites": [["Sc", "2g", 0, 0, 0.3278], ["Sc", "2h", "1/3", "2/3", 0.1552], ["Ge", "1a", 0, 0, 0], ["C", "2i", "2/3", "1/3", 0.2454], ["Sb", "1d", "1/3", "2/3", 0.5]], "relaxed_in": "r²SCAN", "before_relaxation": {"source": "a calculated one from the Open Quantum Materials Database", "space_group": "P-6m2", "cell": {"a": 3.363, "c": 14.18}, "sites": [["Sc", "2g", 0, 0, 0.3297], ["Sc", "2h", "1/3", "2/3", 0.1579], ["Ge", "1a", 0, 0, 0], ["C", "2i", "2/3", "1/3", 0.2469], ["Sb", "1d", "1/3", "2/3", 0.5]]}}, "values": {"formation_energy_eV_per_atom": -0.813, "energy_above_hull_meV_per_atom": 18, "cohesive_energy_eV_per_atom": 5.53, "band_gap_eV": 0.0, "states_at_fermi_level_per_eV_per_atom": 0.3, "unenhanced_sommerfeld_coefficient_mJ_per_K2_per_mol_of_atoms": 0.71, "density_g_per_cm3": 4.77, "volume_Å3_per_atom": 17.33, "magnetic_order": "none", "formation_energy_with_spin_orbit_eV_per_atom": -0.813, "band_gap_with_spin_orbit_eV": 0.0, "states_at_fermi_level_with_spin_orbit_per_eV_per_atom": 0.3, "dimensions_of_bonding": 3, "is_polar": false, "nearest_neighbours_Å": {"Sc–C": 2.27, "Sc–Ge": 2.92, "Sc–Sb": 3.11}, "neighbours": {"Sc1": "3 C at 2.27 Å, 3 Sb at 3.11 Å and 9 Sc (3 at 3.11 and 6 at 3.37 Å)", "Sc2": "3 C at 2.33 Å, 3 Ge at 2.92 Å and 9 Sc (3 at 3.11 and 6 at 3.37 Å)", "Ge": "6 Sc at 2.92 Å [distorted trigonal prism]", "C": "6 Sc (3 at 2.27 and 3 at 2.33 Å) [CSc₆ octahedron, angles 85 to 96°]", "Sb": "6 Sc at 3.11 Å and 6 Sb at 3.37 Å [anticuboctahedron]"}, "shortest_distances_of_other_pairs_Å": {"Ge–Ge": 3.37}, "lowest_mixture_of_other_formulas": [{"formula": "Sc4Ge2C", "space_group": "I4/mmm", "share_of_atoms": 0.438, "formation_energy_eV_per_atom": -0.89, "structure_is_from": "OQMD"}, {"formula": "Sc3C4", "space_group": "P4/mnc", "share_of_atoms": 0.292, "formation_energy_eV_per_atom": -0.554, "structure_is_from": "the Materials Project"}, {"formula": "ScSb", "space_group": "Fm-3m", "share_of_atoms": 0.25, "formation_energy_eV_per_atom": -1.121, "structure_is_from": "the Materials Project"}, {"formula": "C", "share_of_atoms": 0.021}], "energy_above_that_mixture_meV_per_atom": 18}, "notes_on_the_results": {"notes": ["Through its 3 C, each Sc shares edges with 3 Sc, and corners with 9 Sc (Sc–C–Sc 93 to 178°). That count leaves out Ge and Sb.", "The formation energy is relative to hcp Sc (ferromagnetic in r²SCAN, unlike the real metal; the moments lower that metal by about 40 meV per Sc atom), diamond Ge, graphite and rhombohedral Sb.", "No lower state came from starting with parallel spins."]}, "run_times": {"relaxation_and_ground_state": ["The learned potential PET-MAD, first guess at the structure, which DFT may not use (8 atoms): 15 s on 4 vCPUs (AMD EPYC).", "r²SCAN single point, 5 runs (8 atoms): from 10 s (363 k-points, light settings) to 24 s (900 k-points) on 4 vCPUs (AMD EPYC), summing to 74 s.", "r²SCAN relaxation (8 atoms, 363 k-points, 6 steps): 19 s on 4 vCPUs (AMD EPYC).", "r²SCAN relaxation (8 atoms, 900 k-points, 6 steps): 17 s on 16 vCPUs (AMD EPYC).", "r²SCAN single point with band energies (8 atoms, 432 k-points, bands at 144 k-points): 20 s on 4 vCPUs (AMD EPYC).", "r²SCAN single point with density of states (8 atoms, 162 k-points, 1,296-point k-mesh for the density of states): 15 s on 4 vCPUs (AMD EPYC).", "r²SCAN+SOC single point with density of states (8 atoms, 162 k-points, 1,296-point k-mesh for the density of states): 18 s on 16 vCPUs (AMD EPYC).", "Together these used 19 vCPU-minutes."]}}